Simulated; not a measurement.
{"formula": "La2MgPd3As4", "space_group": "P-4m2", "property": "optical response and colour of a metal", "method": {"name": "r²SCAN", "program": "dft", "known_error": "In our tests on 21 metals, its reflectance near 633 nm missed the measured one by 4 percentage points in the median, but by 19 to 28 in copper, TiN and AuAl₂, and in an earlier test by 38 in VN."}, "notes": ["The spectrum is that of independent particles, without local fields or spin–orbit coupling. The free electrons' damping isn't calculated, but taken as 0.1 eV. The transitions between bands are smeared by 0.1 eV, and their lifetimes, which would smooth peaks and dips, are left out.", "A reflectance is a flat surface's at normal incidence, and the colour is that of its mirror reflection in daylight. They and ε are means over polarisations. The film is free-standing and has that mean ε, and the sunlight is AM1.5G. The sphere is far smaller than the wavelength, and a value for a range is a mean over photon energy.", "r²SCAN misplaces the f levels of La, so the transitions from or to them are unreliable.", "The lowest plasmon is taken as the first energy at which ε₁ rises through zero with an ε₂ under 2, or under 5 if that zero is sharp. The strongest peak of energy loss can lie far higher. Over 8 eV ε₁ often grazes zero, so the plasmon can be many eV wide, and another zero could have counted. Its energy hasn't been tested against measurement."], "structure": {"cell": {"a": 4.395, "c": 10.523}, "sites": [["La", "2g", 0, 0.5, 0.2644], ["Mg", "1a", 0, 0, 0], ["Pd", "1b", 0.5, 0.5, 0], ["Pd", "2g", 0, 0.5, 0.6182], ["As", "1c", 0.5, 0.5, 0.5], ["As", "1d", 0, 0, 0.5], ["As", "2g", 0, 0.5, 0.8565]], "relaxed_in": "r²SCAN", "starting_structure": "a calculated one from the Alexandria database"}, "values": {"unscreened_plasma_energy_of_free_electrons_eV": 3.22, "least_unscreened_plasma_energy_over_polarisations_eV": 2.09, "polarisation_of_plasmon_and_onset": "across c", "lowest_plasmon_eV": 13.63, "interband_onset_eV": null, "reflectance_percent": {"450 nm": 45, "550 nm": 45, "633 nm": 44, "650 nm": 43}, "permittivity_at_633_nm": {"ε1": 7.5, "ε2": 15}, "interband_ε2": {"0.5 eV": 36, "0.75 eV": 18, "1 eV": 15, "1.25 eV": 14, "1.5 eV": 13, "2 eV": 15, "3 eV": 14, "5 eV": 7.4}, "colour_CIELAB": {"L*": 73, "a*": 0, "b*": -1, "C*": 1}, "sunlight_absorbed_by_an_opaque_piece_percent": 52, "daylight_through_a_10_nm_film_percent": 29, "width_of_hyperbolic_range_eV": 0.0, "absorption_of_a_small_sphere_in_water_um2_per_um3": {"400 to 700 nm": 14, "700 to 1350 nm": 7.7}, "mean_interband_ε2_from_800_to_2500_nm": 17}, "ground_state": {"method": "r²SCAN", "program": "dft", "energy_above_hull_meV_per_atom": 61, "magnetic_order": "none"}, "notes_on_the_results": {"notes": ["The free electrons' plasma energy is 3.22 eV (3.7 across c and 2.1 along c). The plasmon is given for light polarised across c, where the crystal conducts best. That polarisation's ε₁ first rises through zero at 1.29 eV, but with an ε₂ of 13 that is too damped to count as a plasmon. The lowest zero that is sharp, or has little loss, is the plasmon at 13.63 eV.", "For light polarised across c, the ε₂ of the transitions between bands is already over 1 at 0.3 eV, the lowest energy that is looked at, so no onset is given. A clear window, in which it stays under 1 just above the plasmon, is looked for only where the plasmon lies under 5 eV.", "At 633 nm, depending on the polarisation, it reflects 42% across c and 46% along c, a contrast of 3 points by the unrounded values.", "The absorption of a small sphere of it in water has no strong, clear peak between 0.5 and 5 eV, but rises to 51 μm² per μm³ by 5 eV. The sphere's plasmon needs ε₁ near −3.5 and a small ε₂.", "From 0.64 eV to 1.29 eV, ε₁ is negative for one polarisation and positive for another, and that is the widest of several such stretches. But to count as hyperbolic it has to be larger in size than ε₂ in both, and no such range is 0.05 eV wide. Within that stretch it comes nearest at 0.92 eV, where ε is −11 + 17i across c and 11 + 17i along c."]}, "run_times": {"this_property": ["r²SCAN single point with independent-particle optics (10 atoms, 294 k-points, 147-point k-mesh for the optics, 172 bands, k·p interpolation between the k-points): 1.8 min on 4 vCPUs (AMD EPYC)."]}}